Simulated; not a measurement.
{"formula": "LaPdIn4", "space_group": "Cmcm", "property": "surface energy and work function", "of": {"face": "(1 0 0)", "termination": "LaPdIn4, with LaPdIn4 at 2.30 Å beneath it as cut"}, "method": {"name": "r²SCAN on a slab", "program": "dft", "known_error": "In our r²SCAN tests, work functions were 0.2 eV too low on average and up to 0.7 (37 faces of 16 crystals), and five elements' mean surface energies within 21% of measurement; compounds' are untested."}, "notes": ["The surface stress is rough: in our test on one face of a metal, it went from 0.8 to 1.9 N/m with the mesh and the thickness.", "The cut breaks 15.9 In–In (3.18 to 3.36 Å), 12.7 La–In (3.38 to 3.58 Å), 6.3 Pd–In (2.82 Å) and 3.2 La–Pd (3.52 Å) bonds per nm², for the two new faces together.", "The slab is bare and stoichiometric. A learned potential (PET-OMat) chose its cut and starting positions, from which r²SCAN relaxed it. A reconstruction may have been missed, and no other thickness was tried."], "values": {"surface_energy_J_per_m2": 0.85, "work_function_eV": 3.97, "tensile_surface_stress_averaged_over_directions_N_per_m": 1.6, "outer_atoms_move_out_from_slab_middle_A": {"La": -0.08, "Pd": -0.17, "In": {"least": -0.1, "greatest": 0.17}}}, "structure": {"cell": {"a": 4.593, "b": 17.072, "c": 7.385}, "sites": [["La", "4c", 0, 0.3809, 0.25], ["Pd", "4c", 0, 0.725, 0.25], ["In", "4a", 0, 0, 0], ["In", "4c", 0, 0.5699, 0.25], ["In", "8f", 0, 0.1844, 0.05]], "relaxed_in": "r²SCAN", "starting_structure": "a calculated one from the Open Quantum Materials Database", "slab": {"atoms": 60, "thickness_A": 11.5, "surface_cell": {"a": 7.39, "b": 17.07, "gamma": 90.0}}}, "ground_state": {"method": "r²SCAN", "program": "dft", "energy_above_hull_meV_per_atom": 0, "magnetic_order": "none"}, "run_times": {"this_property": ["The learned potential PET-OMat, first guess at the structure, which DFT may not use (12 atoms): 12 s on 4 vCPUs (AMD EPYC).", "The learned potential PET-OMat, screening and relaxations of candidate slabs, 3 runs (at most 112 atoms): from 41 s (1 face) to 5.0 min (14 faces) on 16 vCPUs (AMD EPYC), summing to 6.4 min.", "r²SCAN relaxation in a fixed cell, 4 runs (cell with vacuum): from 69 s to 3.2 min (both of those: 48 atoms, 20 k-points, 6 steps) on 16 vCPUs (Intel Xeon), summing to 7.0 min.", "r²SCAN single point, 8 runs: from 48 s (12 atoms, 768 k-points) to 1.8 min (60 atoms, 32 k-points, cell with vacuum) on 16 vCPUs, summing to 10 min.", "Together these used 6.3 vCPU-hours.", "These runs were for 4 cuts of its faces together."]}}